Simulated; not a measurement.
{"formula": "FeRuRh4", "space_group": "Pmmm", "property": "Bader charges", "method": {"name": "r²SCAN, with Bader's analysis of the density", "program": "our DFT code", "known_error": "In our tests on over 100 crystals, our DFT code's and VASP's mean charges of an element differed by 0.01 e in the median, and by about 0.3 e at most, in perchlorates, where our DFT code's match a calculation with all the electrons."}, "notes": ["Sites are numbered by element in the order of the structure's list, and are given only where an element's atoms differ by 0.05 e or more.", "A Bader charge is not an oxidation state: in a salt it's usually smaller, and in an alloy it also counts how the atoms share the space.", "Our own script averages the atoms' charges, and gives any maximum of the density on a bond between two like atoms of a non-metal or metalloid to those atoms.", "Electrons between the atoms, as in an electride, count as an atom's unless the density has a maximum there.", "The remaining notes are on the crystal's structure and ground state.", "r²SCAN puts the magnetic metals Cr, Fe and Co too low in energy beside many of their compounds, so one that has been made can seem unstable, most of all where that element is among its competing phases.", "A non-collinear magnetic order, of which none was calculated, may be lower.", "r²SCAN can give a metal moments that are too large, or that the real one lacks, and can choose the wrong order."], "structure": {"cell": {"a": 2.686, "b": 3.745, "c": 8.059}, "sites": [["Fe", "1a", 0, 0, 0], ["Ru", "1h", 0.5, 0.5, 0.5], ["Rh", "2q", 0, 0, 0.3351], ["Rh", "2t", 0.5, 0.5, 0.1625]], "relaxed_in": "r²SCAN", "starting_structure": "a calculated one from the Alexandria database"}, "values": {"mean_charges_e": {"Fe": 0.65, "Ru": 0.18, "Rh": -0.21}, "charges_of_unlike_sites_e": {"Rh1": -0.12, "Rh2": -0.29}, "mean_basin_volumes_Å3": {"Fe": 10.3, "Ru": 13.4, "Rh": 14.3}}, "ground_state": {"method": "r²SCAN", "program": "our DFT code", "energy_above_hull_meV_per_atom": 78, "magnetic_order": "antiferromagnetic"}, "run_times": {"this_property": ["Our DFT code, r²SCAN single point with Bader charges (24 atoms, 336 k-points, spin-polarised): 99 s on 16 vCPUs (AMD EPYC)."]}}